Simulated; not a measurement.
{"formula": "SnNb2O6", "space_group": "C2/c", "property": "the gap in a hybrid made for molecules, with unscreened exchange at long range", "method": {"name": "a long-range corrected hybrid, starting from the crystal as relaxed in r²SCAN", "program": "dft", "settings": {"hybrid": "CAM-B3LYP"}, "run_in": "CAM-B3LYP", "as_run": ["The DFT code calculated the crystal as relaxed in r²SCAN, with no atom moved, in CAM-B3LYP, which has 19% exact exchange at short range and 65% at long range, with parameters fitted to molecules."], "in_general": "CAM-B3LYP (Yanai et al., 2004) and LC-ωPBE (Vydrov and Scuseria, 2006) lack a crystal's screening. Spin–orbit coupling and zero-point motion are left out. Allowing for those, in our tests CAM-B3LYP's gaps were 1 to 3 eV too wide in semiconductors and main-group oxides, and LC-ωPBE's 4 to 5, reaching 5 and 7 with partly filled d shells. CAM-B3LYP was within about 1 eV in alkali halides and alkaline-earth fluorides. The DFT code gives the levels and the moments. Our own scripts find the band edges, taking levels between the k-mesh's points from a like hybrid of shorter range."}, "notes": ["The DFT code calculated the crystal as relaxed in r²SCAN, with no atom moved, in CAM-B3LYP, which has 19% exact exchange at short range and 65% at long range, with parameters fitted to molecules."], "structure": {"cell": {"a": 17.168, "b": 4.892, "c": 5.586, "beta": 91.4}, "sites": [["Sn", "4e", 0, 0.2273, 0.25], ["Nb", "8f", 0.1699, 0.2407, 0.6749], ["O", "8f", 0.0729, 0.0804, 0.5931], ["O", "8f", 0.1435, 0.4605, 0.9267], ["O", "8f", 0.2192, 0.0607, 0.3508]], "relaxed_in": "r²SCAN", "starting_structure": "a measured one from the Crystallography Open Database"}, "values": {"band_gap_by_CAM-B3LYP_in_eV": 5.35}, "notes_on_the_results": {"notes": ["Band gap (CAM-B3LYP): 5.35 eV, indirect, from the zone-boundary point k = (1, 0, 0) to a point near k = (0.98, 0.27, −0.14). The least direct gap is 5.51 eV, at a point near k = (0.99, 0.21, 0.05). r²SCAN's own gap is 1.93 eV, and its least direct gap is 2.04 eV. Here k is in the reciprocal axes of the conventional cell."]}, "run_times": {"this_calculation": ["CAM-B3LYP single point (18 atoms, 36 k-points): 51 s on 16 vCPUs (Intel Xeon).", "The DFT code, double-range-separated hybrid single point with band energies (18 atoms, 36 k-points, bands at 6 k-points): 3.2 min on 16 vCPUs (Intel Xeon).", "Together these used 65 vCPU-minutes."]}}